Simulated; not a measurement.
{"series": "A free film of TiO2, 6 layers of cations thick, with 4 in each, at its crystal's own lattice, doped with 1 × (1 Ba for Ti and 1 O vacancy) in the cell", "what_changes": "the phase and its face", "about": "These values are gathered from the members' own records, and the series may have further members that aren't given here. A pair of members is compared in the methods that have both. The methods disagree on it if two put it in opposite orders, each by more than any stated margin, and it's otherwise too close to tell if one is within that margin. Signs are counted likewise. A percentage is null where the mean size is within the margin. Agreement between methods doesn't show that they're right.", "quantities": [{"quantity": "the segregation energy from the middle to the top layer, in eV for each atom of the first-named dopant", "methods_and_checks": ["Single points, in VASP unless another code is named, on r²SCAN+rVV10 structures that the learned potential PET-MAD searched, at 0 K with static nuclei. One-shot HSE06 is HSE06's energy and levels on r²SCAN+rVV10's orbitals, without self-consistency. Each member is in the lowest form that was found to keep its phase and its dopants' depth, and their sites in those needn't be alike. r²SCAN+rVV10's segregation energies, against 4 estimated from annealed surfaces (Y in ZrO2 and Al2O3, Ca in MgO and Mg in Al2O3): 143% off on average (our mark is 50%), and 3 are too large in size; 4 of 4 have the right sign. This missed our marks. Their trends across dopants, and the solution energies, are unchecked. A search with twice the effort, from another seed, found a lower form, by over 0.05 eV a cell, in 3 of 35 of the dopants' depths that keep their phase. The largest gain was 1.05 eV a cell, or 70% of their mean solution energy."], "members": [{"member": "anatase (I4₁/amd), (101)", "note": "Its record lists doubts.", "r²SCAN+rVV10": -1.687, "r²SCAN": -1.64, "PBEsol": -1.361, "LDA": -1.517, "one-shot HSE06": -1.68}, {"member": "rutile (P4₂/mnm), (110)", "note": "Its record lists doubts.", "r²SCAN+rVV10": -1.526, "r²SCAN": -1.465, "PBEsol": -1.412, "LDA": -1.731, "one-shot HSE06": -1.568}], "agreement": {"margin": 0.03, "all methods": {"on_each_member's_sign": {"agree": 2, "disagree": 0}, "on_each_pair's_order": {"agree": 0, "disagree": 1}}, "r²SCAN against r²SCAN+rVV10": {"on_each_member's_sign": {"agree": 2, "disagree": 0}, "on_each_pair's_order": {"agree": 1, "disagree": 0}, "mean_difference": 0.054, "mean_absolute_difference_as_percent_of_the_mean_size": 3.4, "mean_absolute_difference_in_changes_between_members_as_percent_of_their_mean_size": 8.7}, "PBEsol against r²SCAN+rVV10": {"on_each_member's_sign": {"agree": 2, "disagree": 0}, "on_each_pair's_order": {"agree": 0, "disagree": 1}, "mean_difference": 0.22, "mean_absolute_difference_as_percent_of_the_mean_size": 13.7, "mean_absolute_difference_in_changes_between_members_as_percent_of_their_mean_size": 131.7}, "LDA against r²SCAN+rVV10": {"on_each_member's_sign": {"agree": 2, "disagree": 0}, "on_each_pair's_order": {"agree": 0, "disagree": 1}, "mean_difference": -0.0175, "mean_absolute_difference_as_percent_of_the_mean_size": 11.7, "mean_absolute_difference_in_changes_between_members_as_percent_of_their_mean_size": 232.9}, "one-shot HSE06 against r²SCAN+rVV10": {"on_each_member's_sign": {"agree": 2, "disagree": 0}, "on_each_pair's_order": {"agree": 1, "disagree": 0}, "mean_difference": -0.0175, "mean_absolute_difference_as_percent_of_the_mean_size": 1.5, "mean_absolute_difference_in_changes_between_members_as_percent_of_their_mean_size": 30.4}}}, {"quantity": "the segregation energy from the middle to the second layer, in eV for each atom of the first-named dopant", "methods_and_checks": ["Single points, in VASP unless another code is named, on r²SCAN+rVV10 structures that the learned potential PET-MAD searched, at 0 K with static nuclei. One-shot HSE06 is HSE06's energy and levels on r²SCAN+rVV10's orbitals, without self-consistency. Each member is in the lowest form that was found to keep its phase and its dopants' depth, and their sites in those needn't be alike. r²SCAN+rVV10's segregation energies, against 4 estimated from annealed surfaces (Y in ZrO2 and Al2O3, Ca in MgO and Mg in Al2O3): 143% off on average (our mark is 50%), and 3 are too large in size; 4 of 4 have the right sign. This missed our marks. Their trends across dopants, and the solution energies, are unchecked. A search with twice the effort, from another seed, found a lower form, by over 0.05 eV a cell, in 3 of 35 of the dopants' depths that keep their phase. The largest gain was 1.05 eV a cell, or 70% of their mean solution energy."], "members": [{"member": "anatase (I4₁/amd), (101)", "note": "Its record lists doubts.", "r²SCAN+rVV10": -0.474, "r²SCAN": -0.584, "PBEsol": -0.559, "LDA": -0.519, "one-shot HSE06": -0.803}, {"member": "rutile (P4₂/mnm), (110)", "note": "Its record lists doubts.", "r²SCAN+rVV10": -0.721, "r²SCAN": -0.739, "PBEsol": -0.729, "LDA": -0.755, "one-shot HSE06": -0.861}], "agreement": {"margin": 0.03, "all methods": {"on_each_member's_sign": {"agree": 2, "disagree": 0}, "on_each_pair's_order": {"agree": 1, "disagree": 0}}, "r²SCAN against r²SCAN+rVV10": {"on_each_member's_sign": {"agree": 2, "disagree": 0}, "on_each_pair's_order": {"agree": 1, "disagree": 0}, "mean_difference": -0.064, "mean_absolute_difference_as_percent_of_the_mean_size": 10.7, "mean_absolute_difference_in_changes_between_members_as_percent_of_their_mean_size": 37.2}, "PBEsol against r²SCAN+rVV10": {"on_each_member's_sign": {"agree": 2, "disagree": 0}, "on_each_pair's_order": {"agree": 1, "disagree": 0}, "mean_difference": -0.0465, "mean_absolute_difference_as_percent_of_the_mean_size": 7.8, "mean_absolute_difference_in_changes_between_members_as_percent_of_their_mean_size": 31.2}, "LDA against r²SCAN+rVV10": {"on_each_member's_sign": {"agree": 2, "disagree": 0}, "on_each_pair's_order": {"agree": 1, "disagree": 0}, "mean_difference": -0.0395, "mean_absolute_difference_as_percent_of_the_mean_size": 6.6, "mean_absolute_difference_in_changes_between_members_as_percent_of_their_mean_size": 4.5}, "one-shot HSE06 against r²SCAN+rVV10": {"on_each_member's_sign": {"agree": 2, "disagree": 0}, "on_each_pair's_order": {"agree": 1, "disagree": 0}, "mean_difference": -0.235, "mean_absolute_difference_as_percent_of_the_mean_size": 39.2, "mean_absolute_difference_in_changes_between_members_as_percent_of_their_mean_size": 76.5}}}, {"quantity": "the segregation energy from the second to the top layer, in eV for each atom of the first-named dopant", "methods_and_checks": ["Single points, in VASP unless another code is named, on r²SCAN+rVV10 structures that the learned potential PET-MAD searched, at 0 K with static nuclei. One-shot HSE06 is HSE06's energy and levels on r²SCAN+rVV10's orbitals, without self-consistency. Each member is in the lowest form that was found to keep its phase and its dopants' depth, and their sites in those needn't be alike. r²SCAN+rVV10's segregation energies, against 4 estimated from annealed surfaces (Y in ZrO2 and Al2O3, Ca in MgO and Mg in Al2O3): 143% off on average (our mark is 50%), and 3 are too large in size; 4 of 4 have the right sign. This missed our marks. Their trends across dopants, and the solution energies, are unchecked. A search with twice the effort, from another seed, found a lower form, by over 0.05 eV a cell, in 3 of 35 of the dopants' depths that keep their phase. The largest gain was 1.05 eV a cell, or 70% of their mean solution energy."], "members": [{"member": "anatase (I4₁/amd), (101)", "note": "Its record lists doubts.", "r²SCAN+rVV10": -1.213, "r²SCAN": -1.056, "PBEsol": -0.801, "LDA": -0.998, "one-shot HSE06": -0.877}, {"member": "rutile (P4₂/mnm), (110)", "note": "Its record lists doubts.", "r²SCAN+rVV10": -0.805, "r²SCAN": -0.726, "PBEsol": -0.683, "LDA": -0.976, "one-shot HSE06": -0.707}], "agreement": {"margin": 0.03, "all methods": {"on_each_member's_sign": {"agree": 2, "disagree": 0}, "on_each_pair's_order": {"agree": 0, "disagree": 0, "too_close_to_tell": 1}}, "r²SCAN against r²SCAN+rVV10": {"on_each_member's_sign": {"agree": 2, "disagree": 0}, "on_each_pair's_order": {"agree": 1, "disagree": 0}, "mean_difference": 0.118, "mean_absolute_difference_as_percent_of_the_mean_size": 11.7, "mean_absolute_difference_in_changes_between_members_as_percent_of_their_mean_size": 19.1}, "PBEsol against r²SCAN+rVV10": {"on_each_member's_sign": {"agree": 2, "disagree": 0}, "on_each_pair's_order": {"agree": 1, "disagree": 0}, "mean_difference": 0.267, "mean_absolute_difference_as_percent_of_the_mean_size": 26.5, "mean_absolute_difference_in_changes_between_members_as_percent_of_their_mean_size": 71.1}, "LDA against r²SCAN+rVV10": {"on_each_member's_sign": {"agree": 2, "disagree": 0}, "on_each_pair's_order": {"agree": 0, "disagree": 0, "too_close_to_tell": 1}, "mean_difference": 0.022, "mean_absolute_difference_as_percent_of_the_mean_size": 19.1, "mean_absolute_difference_in_changes_between_members_as_percent_of_their_mean_size": 94.6}, "one-shot HSE06 against r²SCAN+rVV10": {"on_each_member's_sign": {"agree": 2, "disagree": 0}, "on_each_pair's_order": {"agree": 1, "disagree": 0}, "mean_difference": 0.217, "mean_absolute_difference_as_percent_of_the_mean_size": 21.5, "mean_absolute_difference_in_changes_between_members_as_percent_of_their_mean_size": 58.3}}}, {"quantity": "the solution energy in the middle, against the dopants' and the host's own compounds, in eV for each atom of the first-named dopant", "methods_and_checks": ["Single points, in VASP unless another code is named, on r²SCAN+rVV10 structures that the learned potential PET-MAD searched, at 0 K with static nuclei. One-shot HSE06 is HSE06's energy and levels on r²SCAN+rVV10's orbitals, without self-consistency. Each member is in the lowest form that was found to keep its phase and its dopants' depth, and their sites in those needn't be alike. r²SCAN+rVV10's segregation energies, against 4 estimated from annealed surfaces (Y in ZrO2 and Al2O3, Ca in MgO and Mg in Al2O3): 143% off on average (our mark is 50%), and 3 are too large in size; 4 of 4 have the right sign. This missed our marks. Their trends across dopants, and the solution energies, are unchecked. A search with twice the effort, from another seed, found a lower form, by over 0.05 eV a cell, in 3 of 35 of the dopants' depths that keep their phase. The largest gain was 1.05 eV a cell, or 70% of their mean solution energy."], "members": [{"member": "anatase (I4₁/amd), (101)", "note": "Its record lists doubts.", "r²SCAN+rVV10": 0.883, "r²SCAN": 0.885, "PBEsol": 0.806, "LDA": 0.961, "one-shot HSE06": 1.041}, {"member": "rutile (P4₂/mnm), (110)", "note": "Its record lists doubts.", "r²SCAN+rVV10": 1.017, "r²SCAN": 0.996, "PBEsol": 0.797, "LDA": 0.875, "one-shot HSE06": 1.024}], "agreement": {"margin": 0.03, "all methods": {"on_each_member's_sign": {"agree": 2, "disagree": 0}, "on_each_pair's_order": {"agree": 0, "disagree": 1}}, "r²SCAN against r²SCAN+rVV10": {"on_each_member's_sign": {"agree": 2, "disagree": 0}, "on_each_pair's_order": {"agree": 1, "disagree": 0}, "mean_difference": -0.0095, "mean_absolute_difference_as_percent_of_the_mean_size": 1.2, "mean_absolute_difference_in_changes_between_members_as_percent_of_their_mean_size": 17.2}, "PBEsol against r²SCAN+rVV10": {"on_each_member's_sign": {"agree": 2, "disagree": 0}, "on_each_pair's_order": {"agree": 0, "disagree": 0, "too_close_to_tell": 1}, "mean_difference": -0.148, "mean_absolute_difference_as_percent_of_the_mean_size": 15.6, "mean_absolute_difference_in_changes_between_members_as_percent_of_their_mean_size": 106.7}, "LDA against r²SCAN+rVV10": {"on_each_member's_sign": {"agree": 2, "disagree": 0}, "on_each_pair's_order": {"agree": 0, "disagree": 1}, "mean_difference": -0.032, "mean_absolute_difference_as_percent_of_the_mean_size": 11.6, "mean_absolute_difference_in_changes_between_members_as_percent_of_their_mean_size": 164.2}, "one-shot HSE06 against r²SCAN+rVV10": {"on_each_member's_sign": {"agree": 2, "disagree": 0}, "on_each_pair's_order": {"agree": 0, "disagree": 0, "too_close_to_tell": 1}, "mean_difference": 0.0825, "mean_absolute_difference_as_percent_of_the_mean_size": 8.7, "mean_absolute_difference_in_changes_between_members_as_percent_of_their_mean_size": 112.7}}}, {"quantity": "the solution energy in the top layer, against the dopants' and the host's own compounds, in eV for each atom of the first-named dopant", "methods_and_checks": ["Single points, in VASP unless another code is named, on r²SCAN+rVV10 structures that the learned potential PET-MAD searched, at 0 K with static nuclei. One-shot HSE06 is HSE06's energy and levels on r²SCAN+rVV10's orbitals, without self-consistency. Each member is in the lowest form that was found to keep its phase and its dopants' depth, and their sites in those needn't be alike. r²SCAN+rVV10's segregation energies, against 4 estimated from annealed surfaces (Y in ZrO2 and Al2O3, Ca in MgO and Mg in Al2O3): 143% off on average (our mark is 50%), and 3 are too large in size; 4 of 4 have the right sign. This missed our marks. Their trends across dopants, and the solution energies, are unchecked. A search with twice the effort, from another seed, found a lower form, by over 0.05 eV a cell, in 3 of 35 of the dopants' depths that keep their phase. The largest gain was 1.05 eV a cell, or 70% of their mean solution energy."], "members": [{"member": "anatase (I4₁/amd), (101)", "note": "Its record lists doubts.", "r²SCAN+rVV10": -0.804, "r²SCAN": -0.755, "PBEsol": -0.555, "LDA": -0.556, "one-shot HSE06": -0.639}, {"member": "rutile (P4₂/mnm), (110)", "note": "Its record lists doubts.", "r²SCAN+rVV10": -0.508, "r²SCAN": -0.47, "PBEsol": -0.615, "LDA": -0.856, "one-shot HSE06": -0.544}], "agreement": {"margin": 0.03, "all methods": {"on_each_member's_sign": {"agree": 2, "disagree": 0}, "on_each_pair's_order": {"agree": 0, "disagree": 1}}, "r²SCAN against r²SCAN+rVV10": {"on_each_member's_sign": {"agree": 2, "disagree": 0}, "on_each_pair's_order": {"agree": 1, "disagree": 0}, "mean_difference": 0.0435, "mean_absolute_difference_as_percent_of_the_mean_size": 6.6, "mean_absolute_difference_in_changes_between_members_as_percent_of_their_mean_size": 3.7}, "PBEsol against r²SCAN+rVV10": {"on_each_member's_sign": {"agree": 2, "disagree": 0}, "on_each_pair's_order": {"agree": 0, "disagree": 1}, "mean_difference": 0.071, "mean_absolute_difference_as_percent_of_the_mean_size": 27.1, "mean_absolute_difference_in_changes_between_members_as_percent_of_their_mean_size": 120.3}, "LDA against r²SCAN+rVV10": {"on_each_member's_sign": {"agree": 2, "disagree": 0}, "on_each_pair's_order": {"agree": 0, "disagree": 1}, "mean_difference": -0.05, "mean_absolute_difference_as_percent_of_the_mean_size": 45.4, "mean_absolute_difference_in_changes_between_members_as_percent_of_their_mean_size": 201.4}, "one-shot HSE06 against r²SCAN+rVV10": {"on_each_member's_sign": {"agree": 2, "disagree": 0}, "on_each_pair's_order": {"agree": 1, "disagree": 0}, "mean_difference": 0.0645, "mean_absolute_difference_as_percent_of_the_mean_size": 15.3, "mean_absolute_difference_in_changes_between_members_as_percent_of_their_mean_size": 67.9}}}, {"quantity": "the change in the top's vacuum level over the bottom's, with the dopants in the top layer, in eV", "methods_and_checks": ["Single points, in VASP unless another code is named, on r²SCAN+rVV10 structures that the learned potential PET-MAD searched, at 0 K with static nuclei. One-shot HSE06 is HSE06's energy and levels on r²SCAN+rVV10's orbitals, without self-consistency. Each member is in the lowest form that was found to keep its phase and its dopants' depth, and their sites in those needn't be alike. It hasn't been checked against measurements. A search with twice the effort, from another seed, found a lower form, by over 0.05 eV a cell, in 3 of 35 of the dopants' depths that keep their phase. The largest gain was 1.05 eV a cell, or 70% of their mean solution energy. A doped film often has several nearly tied forms, and which is lowest can change the vacuum's step by 1 eV, or as much as its whole size."], "members": [{"member": "anatase (I4₁/amd), (101)", "note": "Its record lists doubts.", "r²SCAN+rVV10": -2.5, "r²SCAN": -2.51, "PBEsol": -2.42, "LDA": -2.43}, {"member": "rutile (P4₂/mnm), (110)", "note": "Its record lists doubts.", "r²SCAN+rVV10": -1.28, "r²SCAN": -1.28, "PBEsol": -1.2, "LDA": -1.16}], "agreement": {"margin": 0.05, "all methods": {"on_each_member's_sign": {"agree": 2, "disagree": 0}, "on_each_pair's_order": {"agree": 1, "disagree": 0}}, "r²SCAN against r²SCAN+rVV10": {"on_each_member's_sign": {"agree": 2, "disagree": 0}, "on_each_pair's_order": {"agree": 1, "disagree": 0}, "mean_difference": -0.005, "mean_absolute_difference_as_percent_of_the_mean_size": 0.3, "mean_absolute_difference_in_changes_between_members_as_percent_of_their_mean_size": 0.8}, "PBEsol against r²SCAN+rVV10": {"on_each_member's_sign": {"agree": 2, "disagree": 0}, "on_each_pair's_order": {"agree": 1, "disagree": 0}, "mean_difference": 0.08, "mean_absolute_difference_as_percent_of_the_mean_size": 4.2, "mean_absolute_difference_in_changes_between_members_as_percent_of_their_mean_size": 0.0}, "LDA against r²SCAN+rVV10": {"on_each_member's_sign": {"agree": 2, "disagree": 0}, "on_each_pair's_order": {"agree": 1, "disagree": 0}, "mean_difference": 0.095, "mean_absolute_difference_as_percent_of_the_mean_size": 5.0, "mean_absolute_difference_in_changes_between_members_as_percent_of_their_mean_size": 4.1}}}]}